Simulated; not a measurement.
{"formula": "LaTe2", "space_group": "Pma2", "property": "Seebeck coefficient against doping and temperature", "of": {"carriers": "holes"}, "method": {"name": "Boltzmann equation at a constant relaxation time, on r²SCAN's bands with spin–orbit coupling and without rVV10", "program": "The DFT code and BoltzTraP2 26.3.1", "known_error": "In our tests on six undoped semimetals at 300 K, it had the wrong sign in four, and missed the measured coefficients by 9 to 177 μV/K. In later tests with the DFT code on ScAs and WSi₂, whose bands overlap by over 1 eV, it had the right signs, and missed their small coefficients by up to 7 μV/K. Our only test on a doped crystal whose bands overlap by over 0.1 eV in r²SCAN was Cu₃SbSe₄, which is really a semiconductor, and there it missed measured coefficients by up to 340 μV/K. Our checks add no k-points between the lines that a note describes, so a value can occasionally be off by several times what they show, above all where many bands cross near an edge, as in a supercell."}, "notes": ["Each mass is that of one parabolic band with as many holes and the same conductivity or Seebeck coefficient. Those are of the holes alone, and count the undoped crystal's own among them.", "While one sign of carrier conducts, the coefficient depends on how the relaxation time changes with energy, and not on its length. The second set of values has scattering in proportion to the density of states, which in doped crystals missed measurements by more, nearly always falling short, and sometimes had the wrong sign. Among undoped semimetals it had the measured sign in CoSi, NbP, NbAs, TaAs and ScAs, but on r²SCAN's bands not in Fe₂VAl.", "Doping only moves the Fermi level in the static crystal's bands, which is crude at 10²¹ per cm³. Phonon drag and polarons are left out, and whether the crystal can be so doped or so heated isn't calculated.", "The remaining notes are on the crystal's structure and ground state.", "A measured crystal that otherwise matches it is reported with a distortion to a lower symmetry, which the calculated one lacks."], "caution": "Some of these results are doubtful; see the notes after them.", "values": {"net_doping_per_cm3": [1e+18, 1e+19, 1e+20, 1e+21], "seebeck_coefficient_microvolt_per_K": {"300 K": [77, 79, 80, 13], "600 K": [70, 72, 84, 26], "900 K": [67, 68, 78, 39]}, "seebeck_coefficient_with_scattering_by_density_of_states_microvolt_per_K": {"300 K": [99, 100, 91, -3], "600 K": [106, 106, 102, 6], "900 K": [100, 100, 97, 15]}, "seebeck_coefficient_by_axis_microvolt_per_K": {"a": {"300 K": [97, 98, 86, 9], "600 K": [97, 98, 97, 20], "900 K": [95, 95, 96, 32]}, "b": {"300 K": [54, 59, 77, 18], "600 K": [37, 41, 68, 34], "900 K": [33, 35, 55, 47]}, "c": {"300 K": [null, null, null, null], "600 K": [null, null, null, null], "900 K": [null, null, null, null]}}, "conductivity_over_relaxation_time_1e18_per_ohm_m_s": {"300 K": [23, 24, 35, 160], "600 K": [38, 38, 46, 160], "900 K": [52, 52, 58, 150]}, "conductivity_over_relaxation_time_by_axis_1e18_per_ohm_m_s": {"a": {"300 K": [43, 45, 70, 300], "600 K": [68, 70, 87, 290], "900 K": [92, 93, 110, 270]}, "b": {"300 K": [24, 24, 35, 190], "600 K": [42, 42, 49, 180], "900 K": [61, 61, 66, 180]}, "c": {"300 K": [null, null, null, null], "600 K": [null, null, null, null], "900 K": [null, null, null, null]}}, "undoped_seebeck_coefficient_microvolt_per_K": {"300 K": 76, "600 K": 70, "900 K": 66}, "undoped_seebeck_coefficient_with_scattering_by_density_of_states_microvolt_per_K": {"300 K": 99, "600 K": 106, "900 K": 100}, "undoped_seebeck_coefficient_by_axis_microvolt_per_K": {"a": {"300 K": 97, "600 K": 97, "900 K": 95}, "b": {"300 K": 53, "600 K": 37, "900 K": 33}, "c": {"300 K": null, "600 K": null, "900 K": null}}, "undoped_conductivity_over_relaxation_time_1e18_per_ohm_m_s": {"300 K": 23, "600 K": 37, "900 K": 52}, "undoped_conductivity_over_relaxation_time_by_axis_1e18_per_ohm_m_s": {"a": {"300 K": 43, "600 K": 68, "900 K": 92}, "b": {"300 K": 24, "600 K": 42, "900 K": 61}, "c": {"300 K": null, "600 K": null, "900 K": null}}, "undoped_carriers_of_each_sign_per_cm3": {"300 K": 6.5e+19, "600 K": 1.2e+20, "900 K": 1.8e+20}, "fermi_level_below_the_valence_band_top_eV": {"300 K": [0.03, 0.04, 0.07, 0.4], "600 K": [0.04, 0.04, 0.07, 0.39], "900 K": [0.05, 0.06, 0.08, 0.38]}, "conductivity_mass_in_electron_masses": {"300 K": [0.11, 0.11, 0.11, 0.18], "600 K": [0.12, 0.12, 0.12, 0.18], "900 K": [0.13, 0.13, 0.13, 0.19]}, "seebeck_mass_in_electron_masses": {"300 K": [1.0, 1.0, 0.93, 0.42], "600 K": [0.82, 0.82, 0.78, 0.43], "900 K": [0.71, 0.71, 0.69, 0.44]}, "highest_power_factor_over_relaxation_time_1e10_W_per_m_K2_s": {"300 K": 23, "600 K": 40, "900 K": 50}, "doping_at_that_power_factor_per_cm3": {"300 K": 1e+20, "600 K": 2e+20, "900 K": 4e+20}, "seebeck_coefficient_at_that_power_factor_microvolt_per_K": {"300 K": 78, "600 K": 80, "900 K": 78}, "overlap_of_these_bands_eV": 0.12}, "structure": {"cell": {"a": 9.173, "b": 4.559, "c": 9.192}, "sites": [["La", "2a", 0, 0, 0], ["La", "2c", 0.25, 0.4763, 0.4528], ["Te", "2a", 0, 0, 0.36], ["Te", "2b", 0, 0.5, 0.7276], ["Te", "2c", 0.25, 0.494, 0.093], ["Te", "2c", 0.25, 0.9426, 0.7262]], "relaxed_in": "r²SCAN+rVV10", "starting_structure": "a calculated one from the Materials Project"}, "ground_state": {"method": "r²SCAN+rVV10", "program": "dft", "energy_above_hull_meV_per_atom": 0, "magnetic_order": "none"}, "notes_on_the_results": {"notes": ["The undoped crystal's own electrons and holes change the coefficient by 10 μV/K or more up to 10²⁰ per cm³ at 300 K, up to 10²⁰ at 600 K and up to 10²⁰ at 900 K, and the second set's often at heavier doping and lower temperature too. Those values hang on the overlap, and on giving electrons and holes the same relaxation time. r²SCAN can close a real gap. HSE06 gives these bands no gap.", "The bands have an overlap of 0.12 eV, against an overlap of 0.11 eV without spin–orbit coupling. A narrow gap or an overlap can change much with the method, and these results with it. r²SCAN puts empty f bands too low and filled ones too high, so these results would be unreliable if the narrow f bands of La lay near a band edge, which this calculation doesn't tell.", "Within 0.3 eV of their top, the valence bands have maxima at the zone-boundary point k = (0.5, 0.5, 0) (one valley, shared by 2 bands). Here k is in the reciprocal axes of the conventional cell. Valleys with a barrier of under 15 meV between them count as one. Where two bands cross, the interpolation can make the crossing look like a valley.", "The sums count the calculated bands' states within 1.2 eV of the band edges, with BoltzTraP2's limit on the Fermi function's argument (fd._FD_XMAX) set to 60. For the second set, our script finds the mean squared velocity at each energy in bins of 0.005 meV, on up to eight randomly shifted k-meshes.", "BoltzTraP2 interpolated the bands from 1,079 k-points that symmetry leaves distinct, and misses further points near the edges by about 6 meV. The crystal's lattice planes lie up to 9.2 Å apart, so each k-point near a band edge was put on a line of 12 across the zone, at right angles to those planes. As a check, the sums were repeated with lines of half as many, and with a Fourier series that is smoother from one line to the next, and on a coarser mesh of the interpolated bands, each time with other random shifts. That changes the given tables of Seebeck coefficients and conductivities by 4% or less, with a coefficient's size taken as at least 86 μV/K and at most 500. Any that it changes by over 5%, or doesn't give, is null, as is an axis's coefficient wherever its conductivity is. So is any mass or power factor that rests on one, or itself changes by over 10%, or whose best doping isn't settled.", "If the real crystal has a gap, even HSE06 may leave it too narrow or closed, since the structure was relaxed without one, which can move the bonds that set it.", "The undoped values hang on the overlap, and the coefficient above all on the assumption that electrons and holes have the same relaxation time.", "The values without an axis are for grains of all orientations side by side. It can conduct under 5% as well along c as it does at best, so the coefficient there is of little use, and a few carriers of the other sign can set it.", "The highest power factor is sought among the dopings of 10¹⁷ to 10²¹ per cm³ that give the coefficient the carriers' own sign, and leave the Fermi level within 0.5 eV of the overlap. At 300, 600 and 900 K its coefficient is under 100 μV/K in size, so the carriers' own conduction of heat would leave a poor thermoelectric.", "The remaining notes are on the crystal's structure and ground state.", "The ground state's bands, in r²SCAN+rVV10, touch or overlap only slightly, and that functional can close a real gap."]}, "run_times": {"this_property": ["r²SCAN single point, 2 runs (12 atoms): 17 s (24 k-points) and 39 s (108 k-points) on 4 vCPUs (AMD EPYC).", "r²SCAN single point with band energies, 3 runs (12 atoms, 72 k-points): from 14 s (bands at 39 k-points) to 49 s (bands at 349 k-points) on 16 vCPUs (AMD EPYC), summing to 88 s.", "r²SCAN single point with band energies (12 atoms, 72 k-points, bands at 22 k-points): 36 s on 4 vCPUs (AMD EPYC).", "r²SCAN+SOC single point with band energies, 6 runs (12 atoms, 60 k-points): from 44 s (bands at 28 k-points) to 2.5 min (bands at 154 k-points) on 16 vCPUs (AMD EPYC), summing to 12 min.", "r²SCAN+SOC single point with band energies, 2 runs (12 atoms, 60 k-points): 5.5 min (bands at 213 k-points) and 7.8 min (bands at 212 k-points) on 16 vCPUs (Intel Xeon).", "BoltzTraP2, band interpolation and Boltzmann transport, 4 runs (12 atoms, 18 bands): from 18 s to 50 s (both of those: 1,079 irreducible k-points) on 4 vCPUs (Intel Xeon), summing to 2.1 min.", "BoltzTraP2, band interpolation and search for valleys (12 atoms, 18 bands, 660 irreducible k-points): 15 s on 4 vCPUs (AMD EPYC).", "Together these used 7.3 vCPU-hours."]}}